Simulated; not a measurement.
{"formula": "Ti4SnBiN2", "space_group": "P-6m2", "property": "Bader charges", "method": {"name": "r²SCAN, with Bader's analysis of the density", "program": "our DFT code", "known_error": "In our tests on over 100 crystals, our DFT code's and VASP's mean charges of an element differed by 0.01 e in the median, and by about 0.3 e at most, in perchlorates, where our DFT code's match a calculation with all the electrons."}, "notes": ["A Bader charge is not an oxidation state: in a salt it's usually smaller, and in an alloy it also counts how the atoms share the space.", "Our own script averages the atoms' charges, and gives any maximum of the density on a bond between two like atoms of a non-metal or metalloid to those atoms.", "Electrons between the atoms, as in an electride, count as an atom's unless the density has a maximum there.", "The values leave out spin–orbit coupling."], "structure": {"cell": {"a": 3.239, "c": 13.201}, "sites": [["Ti", "2g", 0, 0, 0.3242], ["Ti", "2h", "1/3", "2/3", 0.1743], ["Sn", "1a", 0, 0, 0], ["Bi", "1d", "1/3", "2/3", 0.5], ["N", "2i", "2/3", "1/3", 0.2504]], "relaxed_in": "r²SCAN", "starting_structure": "a calculated one from the Open Quantum Materials Database"}, "values": {"mean_charges_e": {"Ti": 1.41, "Sn": -0.9, "Bi": -0.83, "N": -1.96}, "mean_basin_volumes_Å3": {"Ti": 10.2, "Sn": 26.9, "Bi": 27.3, "N": 12.5}}, "ground_state": {"method": "r²SCAN", "program": "our DFT code", "energy_above_hull_meV_per_atom": 110, "magnetic_order": "none"}, "run_times": {"this_property": ["Our DFT code, r²SCAN single point with Bader charges (8 atoms, 900 k-points): 35 s on 4 vCPUs (Intel Xeon)."]}}